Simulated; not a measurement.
{"formula": "KOsONBr5", "space_group": "P-1", "property": "electric field gradients and quadrupole couplings", "method": {"name": "r²SCAN+rVV10", "program": "dft", "known_error": "These runs use the DFT code's usual PAW data, as the ground state did."}, "notes": ["The gradients are for atoms at rest. Vzz is the tensor's principal value of largest size. A coupling is the size of eQVzz/h, for the isotope's tabulated quadrupole moment Q (Stone, IAEA, INDC(NDS)-0833, 2021). A site's number counts its element's sites in the structure's order.", "Spin–orbit coupling is left out, which can move the gradients at and beside Os. In our tests it moved some heavy elements' by next to nothing, and Bi's in Bi₂Se₃ by over half.", "We haven't compared a gradient at Os with measurement, so the known error doesn't cover it.", "The gradients are those of the magnetic state, whose order, uneven filling of the orbitals or slight distortion can give a site a gradient or an asymmetry that the structure's symmetry forbids. Where it makes a site's atoms differ, the largest is given. An NQR line leaves out the hyperfine field of that order, which would split it.", "The gradient at Os depends on how its open d shell is filled, which spin–orbit coupling, left out here, can change. In our tests on four salts of Fe with nearly degenerate d orbitals, the splittings were mostly 1.6 to 3 times too large.", "The remaining notes are on the crystal's structure and ground state.", "Without a U, the gap in r²SCAN+rVV10 of a compound with moments on an open d shell can be several times too narrow.", "The magnetic orders were compared without spin–orbit coupling, which is strong on Os, and can change which is lowest.", "r²SCAN+rVV10 can choose the wrong magnetic order, or give one to a crystal that really has none."], "values": {"sites": {"K": {"Vzz_1e21_V_per_m2": -0.69, "asymmetry": 0.59, "isotope": "39K", "quadrupole_coupling_size_MHz": 1.01, "highest_NQR_line_MHz": 0.533}, "Os": {"Vzz_1e21_V_per_m2": -31.1, "asymmetry": 0.02, "Vzz_axis": "towards a neighbouring N", "isotope": "189Os", "quadrupole_coupling_size_MHz": 648, "highest_NQR_line_MHz": 324}, "O": {"Vzz_1e21_V_per_m2": 7.9, "asymmetry": 0.02, "isotope": "17O", "quadrupole_coupling_size_MHz": 4.89, "highest_NQR_line_MHz": 1.47}, "N": {"Vzz_1e21_V_per_m2": -2.86, "asymmetry": 0.04, "isotope": "14N", "quadrupole_coupling_size_MHz": 1.41, "highest_NQR_line_MHz": 1.08}, "Br1": {"Vzz_1e21_V_per_m2": 46.4, "asymmetry": 0.24, "isotope": "79Br", "quadrupole_coupling_size_MHz": 346, "highest_NQR_line_MHz": 175}, "Br2": {"Vzz_1e21_V_per_m2": 46.9, "asymmetry": 0.21, "isotope": "79Br", "quadrupole_coupling_size_MHz": 350, "highest_NQR_line_MHz": 176}, "Br3": {"Vzz_1e21_V_per_m2": 33.9, "asymmetry": 0.12, "isotope": "79Br", "quadrupole_coupling_size_MHz": 253, "highest_NQR_line_MHz": 127}, "Br4": {"Vzz_1e21_V_per_m2": 45.8, "asymmetry": 0.4, "isotope": "79Br", "quadrupole_coupling_size_MHz": 342, "highest_NQR_line_MHz": 175}, "Br5": {"Vzz_1e21_V_per_m2": 45.5, "asymmetry": 0.27, "isotope": "79Br", "quadrupole_coupling_size_MHz": 340, "highest_NQR_line_MHz": 172}}}, "structure": {"cell": {"a": 6.925, "b": 7.247, "c": 10.77, "alpha": 87.92, "beta": 76, "gamma": 81.52}, "sites": [["K", "2i", 0.2355, 0.2372, 0.0185], ["Os", "2i", 0.1402, 0.7304, 0.2629], ["O", "2i", 0.0133, 0.2117, 0.4651], ["N", "2i", 0.0487, 0.7617, 0.4277], ["Br", "2i", 0.0915, 0.9868, 0.7806], ["Br", "2i", 0.1247, 0.4627, 0.7529], ["Br", "2i", 0.2696, 0.6983, 0.0234], ["Br", "2i", 0.371, 0.4426, 0.2871], ["Br", "2i", 0.4097, 0.9282, 0.2546]], "relaxed_in": "r²SCAN+rVV10", "starting_structure": "a calculated one from the Open Quantum Materials Database"}, "ground_state": {"method": "r²SCAN+rVV10", "program": "dft", "energy_above_hull_meV_per_atom": 34, "magnetic_order": "antiferromagnetic"}, "notes_on_the_results": {"notes": ["By Löwdin's projections in the DFT code, Os's d orbitals hold 6.41 electrons, and dxy + dx²−y² − (dxz + dyz)/2 − dz² is +0.10, with z along the axis of Vzz. These counts move charge from anions to cations, so they compare only between sites with like neighbours, and to about 0.03 electron. A positive imbalance makes Vzz more positive, but uneven p orbitals, which aren't counted, often outweigh it.", "The remaining notes are on the crystal's structure and ground state.", "The crystal's relaxation began in space group P2_1/m with 18 atoms in the primitive cell, and didn't keep that symmetry."]}, "run_times": {"this_property": ["r²SCAN+rVV10 single point with electric field gradients (36 atoms, 48 k-points, spin-polarised): 2.3 min on 16 vCPUs (Intel Xeon).", "r²SCAN+rVV10 single point (36 atoms, 48 k-points, spin-polarised): 3.5 min on 16 vCPUs (Intel Xeon).", "Together these used 93 vCPU-minutes."]}}